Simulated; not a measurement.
{"formula": "BeSiN2", "space_group": "Pna2_1", "property": "the elastic constants, and the bulk, shear and Young's moduli", "method": {"name": "small strains, starting from the crystal as relaxed in revPBE+D3", "program": "our DFT code", "run_in": "revPBE+D3", "as_run": ["Our DFT code strained the relaxed crystal, in revPBE+D3."], "in_general": "The cell is strained slightly along each independent direction, its atoms are relaxed, and the elastic constants are read from the stresses, in the ground state's own method and magnetic order. The moduli are Hill's means for a dense polycrystal at 0 K. They say how a perfect crystal gives at first, and nothing of when it yields or breaks. Our DFT code, VASP or ABINIT gives the forces and stresses, and our own scripts fit the constants to them. Outside our DFT code they also relax the atoms, and they correct VASP's stress for its cutoff."}, "notes": ["Our DFT code strained the relaxed crystal, in revPBE+D3."], "structure": {"cell": {"a": 4.944, "b": 5.704, "c": 4.645}, "sites": [["Be", "4a", 0.0828, 0.1252, 0], ["Si", "4a", 0.086, 0.625, -0.0008], ["N", "4a", 0.0826, 0.126, 0.377], ["N", "4a", 0.0809, 0.6241, 0.3759]], "relaxed_in": "revPBE+D3", "starting_structure": "a measured one from the Crystallography Open Database"}, "values": {"bulk_modulus_in_GPa": 235, "shear_modulus_in_GPa": 180, "Young's_modulus_in_GPa": 430}, "notes_on_the_results": {"notes": ["Elastic constants in GPa (atoms relaxed under strains of about 1%, x along a and y in the plane of a and b): C₁₁ = 514, C₁₂ = 130, C₁₃ = 81.0, C₂₂ = 483, C₂₃ = 79.3, C₃₃ = 534, C₄₄ = 159, C₅₅ = 151, C₆₆ = 187.", "A polycrystal, by Hill's mean: bulk modulus 235 GPa, shear modulus 180 GPa, Young's modulus 430 GPa, Poisson's ratio 0.19."]}, "run_times": {"this_calculation": ["Our DFT code, revPBE+D3 relaxation in a fixed cell for the elastic constants, 6 runs (16 atoms, 150 k-points): from 7 s (4 steps) to 26 s (5 steps) on 16 vCPUs, summing to 80 s."]}}